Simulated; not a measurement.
{"series": "Binding of C₆H₅O₃⁻, to give M(III) with 1 × maltolate, at a net charge of +2", "what_changes": "the element M", "about": "These values are gathered from the members' own records, and the series may have further members that aren't given here. A pair of members is compared in the methods that have both. The methods disagree on it if two put it in opposite orders, each by more than any stated margin, and it's otherwise too close to tell if one is within that margin. Signs are counted likewise. A percentage is null where the mean size is within the margin. Agreement between methods doesn't show that they're right.", "quantities": [{"quantity": "log₁₀ K of binding, with 12 outer waters", "methods_and_checks": ["Single points in def2-TZVPD and SMD water, with any CCSD(T) in a local approximation (DLPNO) and near its basis limit, on B3LYP-D4's structures and vibrations of the lowest forms that a learned potential proposed, at 25 °C. Any CCSD(T) has ωB97M-V's outer waters. All methods share their arrangements, which scatter by about 6 kJ/mol a solute, so small differences between members may be chance. Against 553 binding constants that were measured, or follow from measured constants, ωB97M-V's values with 12 outer waters were 2.5 powers of ten off on average (50% of their mean size), with a mean error of +1.8. The other methods' average misses were: PBE0-D3(BJ) 3.3, r²SCAN-D4 2.9, CCSD(T) 2.5 (on 131). Between like-charged cases that differ only in the ion or the ligand, the 2741 changes were off by 67% of their measured mean size, and 92% of the 1754 of a power of ten or more had the right sign. Within one oxidation state, the 2708 changes were off by 67% of their measured mean size, and 92% of the 1736 of a power of ten or more had the right sign. The check of ωB97M-V, whose marks were 2 powers of ten, 50% and 85%, was missed."], "members": [{"member": "Al", "note": "[Al(H₂O)₆]³⁺ + C₆H₅O₃⁻ ⇌ [Al(C₆H₅O₃)(H₂O)₄]²⁺ + 2 H₂O.", "ωB97M-V": 12.6, "PBE0-D3(BJ)": 13.4, "r²SCAN-D4": 11.7, "CCSD(T)": 11.5}, {"member": "Fe", "note": "[Fe(H₂O)₆]³⁺ + C₆H₅O₃⁻ ⇌ [Fe(C₆H₅O₃)(H₂O)₄]²⁺ + 2 H₂O.", "ωB97M-V": 14.3, "PBE0-D3(BJ)": 15.0, "r²SCAN-D4": 14.6}, {"member": "Ga", "note": "[Ga(H₂O)₆]³⁺ + C₆H₅O₃⁻ ⇌ [Ga(C₆H₅O₃)(H₂O)₄]²⁺ + 2 H₂O.", "ωB97M-V": 14.3, "PBE0-D3(BJ)": 14.9, "r²SCAN-D4": 13.7}, {"member": "Ru", "note": "[Ru(H₂O)₆]³⁺ + C₆H₅O₃⁻ ⇌ [Ru(C₆H₅O₃)(H₂O)₄]²⁺ + 2 H₂O.", "ωB97M-V": 14.0, "PBE0-D3(BJ)": 14.4, "r²SCAN-D4": 14.4}, {"member": "Ce", "note": "[Ce(H₂O)₈]³⁺ + C₆H₅O₃⁻ ⇌ [Ce(C₆H₅O₃)(H₂O)₆]²⁺ + 2 H₂O.", "ωB97M-V": 9.4, "PBE0-D3(BJ)": 10.6, "r²SCAN-D4": 9.8}], "agreement": {"margin": 0.5, "all methods": {"on_each_member's_sign": {"agree": 5, "disagree": 0}, "on_each_pair's_order": {"agree": 7, "disagree": 0, "too_close_to_tell": 3}}, "PBE0-D3(BJ) against ωB97M-V": {"on_each_member's_sign": {"agree": 5, "disagree": 0}, "on_each_pair's_order": {"agree": 7, "disagree": 0, "too_close_to_tell": 3}, "mean_difference": 0.74, "mean_absolute_difference_as_percent_of_the_mean_size": 5.7, "mean_absolute_difference_in_changes_between_members_as_percent_of_their_mean_size": 15.7}, "r²SCAN-D4 against ωB97M-V": {"on_each_member's_sign": {"agree": 5, "disagree": 0}, "on_each_pair's_order": {"agree": 7, "disagree": 0, "too_close_to_tell": 3}, "mean_difference": -0.08, "mean_absolute_difference_as_percent_of_the_mean_size": 4.0, "mean_absolute_difference_in_changes_between_members_as_percent_of_their_mean_size": 31.3}}}, {"quantity": "log₁₀ K of binding, with no outer waters", "methods_and_checks": ["Single points in def2-TZVPD and SMD water, with any CCSD(T) in a local approximation (DLPNO) and near its basis limit, on B3LYP-D4's structures and vibrations of the lowest forms that a learned potential proposed, at 25 °C. Each species' form was chosen by ωB97M-V, allowing for outer waters, and so needn't be its lowest without them, or in another method. Against 553 binding constants that were measured, or follow from measured constants, ωB97M-V's values with no outer waters were 9.3 powers of ten off on average (185% of their mean size), with a mean error of +9.3. The other methods' average misses were: PBE0-D3(BJ) 10.0, r²SCAN-D4 10.1, LC-ωPBE-D3(BJ) 10.4, CCSD(T) 9.1 (on 188). Between like-charged cases that differ only in the ion or the ligand, the 2741 changes were off by 121% of their measured mean size, and 93% of the 1754 of a power of ten or more had the right sign. Within one oxidation state, the 2708 changes were off by 120% of their measured mean size, and 93% of the 1736 of a power of ten or more had the right sign. The check of ωB97M-V, whose marks were 2 powers of ten, 50% and 85%, was missed."], "members": [{"member": "Al", "note": "[Al(H₂O)₆]³⁺ + C₆H₅O₃⁻ ⇌ [Al(C₆H₅O₃)(H₂O)₄]²⁺ + 2 H₂O.", "ωB97M-V": 25.5, "PBE0-D3(BJ)": 24.9, "r²SCAN-D4": 24.0, "LC-ωPBE-D3(BJ)": 25.9, "CCSD(T)": 24.4}, {"member": "Fe", "note": "[Fe(H₂O)₆]³⁺ + C₆H₅O₃⁻ ⇌ [Fe(C₆H₅O₃)(H₂O)₄]²⁺ + 2 H₂O.", "ωB97M-V": 29.4, "PBE0-D3(BJ)": 30.5, "r²SCAN-D4": 31.7, "LC-ωPBE-D3(BJ)": 30.6}, {"member": "Ga", "note": "[Ga(H₂O)₆]³⁺ + C₆H₅O₃⁻ ⇌ [Ga(C₆H₅O₃)(H₂O)₄]²⁺ + 2 H₂O.", "ωB97M-V": 26.9, "PBE0-D3(BJ)": 26.5, "r²SCAN-D4": 26.0, "LC-ωPBE-D3(BJ)": 27.5}, {"member": "Ru", "note": "[Ru(H₂O)₆]³⁺ + C₆H₅O₃⁻ ⇌ [Ru(C₆H₅O₃)(H₂O)₄]²⁺ + 2 H₂O.", "ωB97M-V": 30.6, "PBE0-D3(BJ)": 31.2, "r²SCAN-D4": 32.2, "LC-ωPBE-D3(BJ)": 30.8}, {"member": "Ce", "note": "[Ce(H₂O)₈]³⁺ + C₆H₅O₃⁻ ⇌ [Ce(C₆H₅O₃)(H₂O)₆]²⁺ + 2 H₂O.", "ωB97M-V": 15.1, "PBE0-D3(BJ)": 15.1, "r²SCAN-D4": 15.1, "LC-ωPBE-D3(BJ)": 15.5}], "agreement": {"margin": 0.5, "all methods": {"on_each_member's_sign": {"agree": 5, "disagree": 0}, "on_each_pair's_order": {"agree": 9, "disagree": 0, "too_close_to_tell": 1}}, "PBE0-D3(BJ) against ωB97M-V": {"on_each_member's_sign": {"agree": 5, "disagree": 0}, "on_each_pair's_order": {"agree": 10, "disagree": 0}, "mean_difference": 0.14, "mean_absolute_difference_as_percent_of_the_mean_size": 2.1, "mean_absolute_difference_in_changes_between_members_as_percent_of_their_mean_size": 12.6}, "r²SCAN-D4 against ωB97M-V": {"on_each_member's_sign": {"agree": 5, "disagree": 0}, "on_each_pair's_order": {"agree": 9, "disagree": 0, "too_close_to_tell": 1}, "mean_difference": 0.3, "mean_absolute_difference_as_percent_of_the_mean_size": 4.9, "mean_absolute_difference_in_changes_between_members_as_percent_of_their_mean_size": 28.9}, "LC-ωPBE-D3(BJ) against ωB97M-V": {"on_each_member's_sign": {"agree": 5, "disagree": 0}, "on_each_pair's_order": {"agree": 9, "disagree": 0, "too_close_to_tell": 1}, "mean_difference": 0.56, "mean_absolute_difference_as_percent_of_the_mean_size": 2.2, "mean_absolute_difference_in_changes_between_members_as_percent_of_their_mean_size": 6.3}}}, {"quantity": "the product's shortest bond from the centre to that ligand, in Å", "methods_and_checks": ["B3LYP-D4 in C-PCM water, with no outer waters. Each species' form was chosen by ωB97M-V, allowing for outer waters, and so needn't be its lowest without them, or in another method."], "members": [{"member": "Al", "note": "In [Al(C₆H₅O₃)(H₂O)₄]²⁺.", "B3LYP-D4": 1.837}, {"member": "Fe", "note": "In [Fe(C₆H₅O₃)(H₂O)₄]²⁺.", "B3LYP-D4": 1.932}, {"member": "Ga", "note": "In [Ga(C₆H₅O₃)(H₂O)₄]²⁺.", "B3LYP-D4": 1.916}, {"member": "Ru", "note": "In [Ru(C₆H₅O₃)(H₂O)₄]²⁺.", "B3LYP-D4": 1.948}, {"member": "Ce", "note": "In [Ce(C₆H₅O₃)(H₂O)₆]²⁺.", "B3LYP-D4": 2.355}]}]}